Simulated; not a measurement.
{"series": "Rh(CH2CHCH2)(CO)2* → Rh(CH2CHCH2)(CO)* + CO* on RhAl(110)", "what_changes": "the layer that covers the face", "about": "These values are gathered from the members' own records, and the series may have further members that aren't given here. A pair of members is compared in the methods that have both. The methods disagree on it if two put it in opposite orders, each by more than any stated margin, and it's otherwise too close to tell if one is within that margin. Signs are counted likewise. A percentage is null where the mean size is within the margin. Agreement between methods doesn't show that they're right.", "quantities": [{"quantity": "the top above the free molecule, in eV", "methods_and_checks": ["Plane-wave PAW DFT. rev-vdW-DF2 made the structures and vibrations, from starts that learned potentials proposed, and r²SCAN+rVV10, optB88-vdW and RPBE are single points on those structures. optB88-vdW is close kin to rev-vdW-DF2, so their agreement shows little. RPBE has no dispersion, so it binds large fragments too weakly, to the slab and to each other. A star marks what is adsorbed. Energies are electronic, with no zero-point energy unless they say so. PET-MAD ran with D3 dispersion. A covered cell keeps its whole layer, and no barrier to getting through that is counted. Against 15 barriers of small molecules on Ru, Rh, Ir and NiAl, derived from measurements (three are those of functionals that match molecular beams, one of them RPBE), the mean absolute error was 0.41 eV (46% of the mean size) in rev-vdW-DF2, 0.50 (55%) in r²SCAN+rVV10, 0.35 (39%) in optB88-vdW and 0.16 (18%) in RPBE. On average rev-vdW-DF2 put the 7 from the gas 0.56 eV (77%) too low, the 5 splittings on the surface 0.29 eV (31%) too low and the 3 recombinations 0.28 eV (22%) too high. In rev-vdW-DF2, 29 differences between them of over 0.2 eV (0.87 on average) were 58% off, and 86% had the right sign. So rev-vdW-DF2 missed our pass mark (0.2 eV and 25%, with differences under 50% off and 85% right in sign). RPBE met it. Trends between faces are barely tested. No measured case had a halogen, a precursor or a large ligand, or was on Mo or a silicide. That check is of clean faces. Among spectators only two values were checked, water's binding among O on Ru and CO's barrier to burning among O on Rh (with 0.44 of a layer, against the measured 0.5), and the mean absolute error was 0.18 eV (20% of the mean size) in rev-vdW-DF2, 0.33 (37%) in r²SCAN+rVV10, 0.18 (21%) in optB88-vdW and 0.27 (30%) in RPBE. These are too few for a pass."], "members": [{"member": "none", "rev-vdW-DF2": -2.67, "r²SCAN+rVV10": -3.05, "optB88-vdW": -2.63, "RPBE": -1.27}, {"member": "CH2CHCH2*, 2 in the cell, or 2.0 a nm²", "rev-vdW-DF2": -2.49, "r²SCAN+rVV10": -2.91, "optB88-vdW": -2.51, "RPBE": -0.65}, {"member": "CH3CH(CH2)CH3*, 2 in the cell, or 2.0 a nm² (CH3CH(CH2)CH3 is isobutyl, C4H9)", "note": "Its own record lists doubts. ", "rev-vdW-DF2": -2.75, "r²SCAN+rVV10": -3.15, "optB88-vdW": -2.83, "RPBE": -0.98}, {"member": "Al(CH3)*, 4 in the cell, or 4.0 a nm²", "note": "Its own record lists doubts.", "rev-vdW-DF2": -2.45, "r²SCAN+rVV10": -2.8, "optB88-vdW": -2.46, "RPBE": -0.37}, {"member": "C2H5*, 4 in the cell, or 4.0 a nm²", "note": "Its own record lists doubts.", "rev-vdW-DF2": -2.15, "r²SCAN+rVV10": -2.55, "optB88-vdW": -2.14, "RPBE": 0.31}, {"member": "CH3*, 6 in the cell, or 5.9 a nm²", "note": "Its own record lists doubts.", "rev-vdW-DF2": -1.81, "r²SCAN+rVV10": -2.31, "optB88-vdW": -1.75, "RPBE": 0.54}, {"member": "H*, 8 in the cell, or 7.9 a nm²", "rev-vdW-DF2": -1.8, "r²SCAN+rVV10": -2.14, "optB88-vdW": -1.82, "RPBE": -0.26}, {"member": "Al*, 16 in the cell, or 15.8 a nm²", "note": "Its own record lists doubts.", "rev-vdW-DF2": -1.48, "r²SCAN+rVV10": -1.38, "optB88-vdW": -1.7, "RPBE": -0.02}, {"member": "Rh*, 16 in the cell, or 15.8 a nm²", "note": "The Rh–C distance is already 2.65 Å in the minimum before this saddle, which is past what counts as a bond. Its own record lists doubts.", "rev-vdW-DF2": -3.58, "r²SCAN+rVV10": -4.07, "optB88-vdW": -3.54, "RPBE": -1.91}], "agreement": {"margin": 0.05, "all methods but RPBE": {"on_each_member's_sign": {"agree": 9, "disagree": 0}, "on_each_pair's_order": {"agree": 33, "disagree": 1, "too_close_to_tell": 2}}, "all methods": {"on_each_member's_sign": {"agree": 6, "disagree": 2, "too_close_to_tell": 1}, "on_each_pair's_order": {"agree": 30, "disagree": 5, "too_close_to_tell": 1}}, "r²SCAN+rVV10 against rev-vdW-DF2": {"on_each_member's_sign": {"agree": 9, "disagree": 0}, "on_each_pair's_order": {"agree": 34, "disagree": 0, "too_close_to_tell": 2}, "mean_difference": -0.353, "mean_absolute_difference_as_percent_of_the_mean_size": 16.0, "mean_absolute_difference_in_changes_between_members_as_percent_of_their_mean_size": 22.6}, "optB88-vdW against rev-vdW-DF2": {"on_each_member's_sign": {"agree": 9, "disagree": 0}, "on_each_pair's_order": {"agree": 33, "disagree": 0, "too_close_to_tell": 3}, "mean_difference": -0.0222, "mean_absolute_difference_as_percent_of_the_mean_size": 2.4, "mean_absolute_difference_in_changes_between_members_as_percent_of_their_mean_size": 12.2}, "RPBE against rev-vdW-DF2": {"on_each_member's_sign": {"agree": 6, "disagree": 2, "too_close_to_tell": 1}, "on_each_pair's_order": {"agree": 30, "disagree": 4, "too_close_to_tell": 2}, "mean_difference": 1.84, "mean_absolute_difference_as_percent_of_the_mean_size": 78.2, "mean_absolute_difference_in_changes_between_members_as_percent_of_their_mean_size": 61.3}}}]}